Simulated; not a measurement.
{"formula": "TiICl2", "space_group": "Amm2", "property": "magnetic ground state among collinear orders", "method": {"name": "r²SCAN+U+rVV10 (U = 1.4 eV on Ti)", "program": "dft", "known_error": "On oxides and halides with a U in our tests, it told rightly whether a magnet has a net moment or is an antiferromagnet in 158 of 184, missed measured ordered moments by 0.3 μB on average, and gave an order to 10 of 11 that really have none. Its competing phases and elements may have used any of our builds. Put on one zero, their energies agreed within 0.13 meV per atom in nine of ten, but about one magnetic run in fifty ended in another state."}, "notes": ["The moments are spins alone, and a site's is that within a sphere whose radius is about 0.4 of its atom's shortest bond.", "The values with spin–orbit coupling rest on a further run, with no atom moved and the spins started along c. All the others leave it out.", "In our tests on five chlorides and bromides, the gap in r²SCAN with a U was up to 1.5 eV too narrow.", "A U can give moments to a compound with one d electron that really has none, as it does the metal SrVO₃, and VO₂, whose ions really pair."], "caution": "Some of these results are doubtful; see the notes after them.", "structure": {"cell": {"a": 6.103, "b": 12.195, "c": 6.502}, "sites": [["Ti", "4c", 0.2564, 0, 0], ["I", "4d", 0, 0.1618, 0.1852], ["Cl", "2a", 0, 0, 0.7127], ["Cl", "2b", 0.5, 0, 0.2942], ["Cl", "4e", 0.5, 0.1355, 0.8428]], "relaxed_in": "r²SCAN+U+rVV10 (U = 1.4 eV on Ti)", "starting_structure": "a calculated one from the Open Quantum Materials Database"}, "values": {"magnetic_order": "antiferromagnetic", "kind_of_order_is_decided_in_this_method": true, "net_moment_μB_per_formula_unit": 0.0, "site_moments_μB": {"Ti": [0.76, -0.76]}, "with_spin_orbit": {"sizes_of_spin_moments_μB": {"Ti": 0.76}}, "without_it_on_the_same_k_points": {"sizes_of_spin_moments_μB": {"Ti": 0.76}}, "list_of_orders": [{"order": "the ground state's order (spins opposed in all of the Ti–Ti pairs at 2.97 Å, all at 3.13 Å, none at 6.50 Å and all at 6.91 Å)", "energy_meV_per_magnetic_atom": -112}, {"order": "spins opposed in all of the Ti–Ti pairs at 2.97 Å, all at 3.13 Å, all at 6.50 Å and half at 6.91 Å", "energy_meV_per_magnetic_atom": -112}, {"order": "spins opposed in all of the Ti–Ti pairs at 2.97 Å, all at 3.13 Å, none at 6.50 Å and none at 6.91 Å", "energy_meV_per_magnetic_atom": -112}, {"order": "spins opposed in none of the Ti–Ti pairs at 2.97 Å, all at 3.13 Å, all at 6.50 Å and half at 6.91 Å", "energy_meV_per_magnetic_atom": -44}, {"order": "parallel spins", "energy_meV_per_magnetic_atom": 0}]}, "ground_state": {"method": "r²SCAN+U+rVV10", "program": "dft", "energy_above_hull_meV_per_atom": 45}, "notes_on_the_results": {"notes": ["By their coarse meshes of k-points, the list's energies can be several meV off.", "Spins are opposed in all of the Ti–Ti pairs at 2.97 Å and in all at 3.13 Å. The spins form alternating (110) layers, 2.7 Å apart.", "This is the lowest state found from 24 collinear starts. The list's distances and energies, per Ti, are from rougher runs with fewer k-points, on one structure close to the final one. With the two compared states relaxed and with the full k-points, this state lies 66 meV per Ti below parallel spins. The list leaves out further states, from −36 up.", "Parallel spins gain 181 meV per Ti over the state without moments, to which they first led, when they are relaxed from the opposed order's symmetrised structure, with the net moment held at 2 μB in the primitive cell. That shifts atoms by up to 0.19 Å, and the gain includes any tilts or other moves that come with it. The comparison of the orders is with that state.", "The electrons with a U may settle in several states, and this is the lowest that a search found in this cell. A run that starts from free atoms' orbitals, with high parallel spins, ends instead in a metal. That lies 32 meV per atom above the lowest state that a search of the orbitals finds, with both on a starting guess that a learned potential had relaxed and DFT hadn't."]}}